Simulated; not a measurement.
{"material": "ScGa₃ on c-BN(001)", "family": "contacts to nitride semiconductors", "design": {"semiconductor": "c-BN", "face": "(001)", "contact": "ScGa3"}, "name": "ScGa₃ on c-BN(001)", "semiconductor": "c-BN", "semiconductor_face": "(001)", "contact": "ScGa3", "contact_structure": "relaxed from COD 1523115", "contact_space_group": "Pm-3m", "spin": "none, so any magnetic order is left out", "terminating_element": null, "segregated_element": null, "method": "Periodic cells of alternating semiconductor and contact, each with two interfaces and its own orientation of the contact, which takes the strain. The learned potential PET-MAD chose each cell's endings and arrangement. Our DFT code then relaxed all but the semiconductor's middle in r²SCAN (PAW, 480 eV). A barrier joins r²SCAN's Fermi level to the bulk's HSE06 band edges through the electrostatic potential in that middle, with spin–orbit coupling in the valence edge. It and the interface energy are means of the cell's two interfaces. The interface energy is against the bulk semiconductor and the strained contact, whose strain energy is the learned potential's, at the chemical potentials given, which are in the middle of any range that is left free, and against the pure element for any added atoms. That with no reservoir has each cell at the potentials that favour it least, of those that the two crystals allow. A relaxation has settled once its forces are under 0.12 eV/Å and the next step promises under 0.03 eV, or once they are under 0.35 eV/Å and two steps have gained under 0.03 eV.", "check_against_measurements": {"summary": "This method failed its comparison with measurements on such contacts. Against published electron barriers of 13 contacts on GaN and AlN, it was 1.16 eV off (root mean square), though studies of n-type and p-type layers differ by more than that among themselves. Within one study, the difference between two contacts was 1.00 eV off, which is worse than the 0.42 eV of predicting none. AlGaN₂, BN, most compounds and interface energies are unchecked. That comparison came before the search was made to favour stoichiometric faces, and a rerun of most of its cases was still worse than predicting none. The calculated gaps of GaN and AlN are 3.15 and 5.61 eV, against a measured 3.43 (Liu et al., MRS Proceedings) and 6.02 (Physical Review B 82, 075208, 2010). So these values are this method's, and aren't known to be a real contact's.", "properties": {}}, "notes": ["with one cell, the barrier is that of the arrangement found, and another search could give a different one", "every interface is clean and at 0 K; the search lets the outer 3 to 4 Å of each crystal mix, which for a reactive metal can take up most or all of the contact, as that may be only 11 Å thick", "the search is short and can miss the lowest arrangement, and the barriers have no image lowering or band bending", "the k-mesh is shifted to leave out the zone's centre, so states at a band's very edge aren't sampled; a negative barrier means that the Fermi level lies in the band, and its size is rough", "VASP supplied the band edges' small steps from the k-mesh to the true extrema, and the spin–orbit shift", "in choosing the cells, any more or less N than a stoichiometric face has was priced at whichever end of the semiconductor's range of chemical potentials favours it least"], "electron_barrier_eV": 3.0, "hole_barrier_eV": 2.79, "hse06_band_gap_eV": 5.78, "interface_energy_J_per_m2": 3.03, "interface_energy_with_no_reservoir_J_per_m2": 4.02, "values_are": "means over the cells", "cells_without_a_result": 0, "barrier_standard_error_eV": 0.37, "barrier_standard_error_is": "from the difference between a cell's two interfaces", "chemical_potentials_against_the_elements_eV": {"B": -1.32, "N": -1.32, "Sc": -1.04, "Ga": -0.35}, "cells": [{"contact_face": "(100)", "contact_strains_percent": [-0.8, -0.8], "area_angstrom2": 32.6, "formula": "B45Ga20N47Sc8", "electron_barrier_eV": 3.0, "hole_barrier_eV": 2.79, "interface_energy_J_per_m2": 3.03, "rough_electron_barriers_at_the_semiconductors_upper_and_lower_faces_from_the_field_in_its_middle_eV": [2.63, 3.36], "k_mesh": [6, 6, 1], "largest_force_eV_per_angstrom": 0.262, "relaxation_settled": true, "thickest_mixed_layer_angstrom": 0.0, "contact_atoms": 28, "contact_atoms_over_3.6_angstrom_from_the_semiconductors": 19, "structure_from_the_learned_potential": {"lattice_angstrom": [[2.555, 5.11, 0.0], [-5.11, 2.555, 0.0], [-0.941, -2.177, 31.676]], "species": ["Ga", "Ga", "Ga", "Ga", "Ga", "Sc", "Sc", "Ga", "N", "N", "N", "B", "B", "B", "B", "B", "N", "N", "N", "N", "N", "B", "B", "B", "B", "B", "N", "N", "N", "N", "N", "B", "B", "B", "B", "B", "N", "N", "N", "N", "N", "B", "B", "B", "B", "B", "N", "N", "N", "N", "N", "B", "B", "B", "B", "B", "N", "N", "N", "N", "N", "B", "B", "B", "B", "B", "N", "N", "N", "N", "N", "B", "B", "B", "B", "B", "N", "N", "N", "N", "N", "B", "B", "B", "B", "B", "N", "N", "N", "N", "N", "B", "B", "B", "B", "B", "N", "N", "N", "N", "Sc", "Ga", "Sc", "Ga", "Ga", "Ga", "Ga", "Ga", "Sc", "Sc", "Ga", "Ga", "Ga", "Ga", "Ga", "Ga", "Sc", "Sc", "Ga", "Ga"], "cartesian_positions_angstrom": [[1.095, 4.618, -11.729], [-0.129, 2.152, -11.724], [-1.417, 5.88, -11.568], [-2.425, 3.484, -11.597], [-4.338, 2.87, -9.98], [-1.997, 1.361, -9.564], [0.793, 3.222, -9.269], [-1.771, 4.566, -9.117], [-3.784, 2.495, -8.152], [-1.118, 2.713, -8.137], [1.253, 5.014, -8.116], [-2.51, 7.618, -7.302], [-2.517, 2.602, -7.296], [-2.973, 5.107, -7.18], [0.089, 2.578, -7.109], [0.29, 5.108, -7.045], [0.014, 6.387, -6.329], [-2.568, 6.369, -6.336], [-2.586, 3.843, -6.33], [0.003, 1.257, -6.304], [-0.004, 3.874, -6.245], [-1.283, 6.369, -5.426], [-3.843, 3.808, -5.398], [-1.302, 3.861, -5.399], [-1.251, 1.282, -5.39], [1.299, 3.844, -5.356], [-3.84, 2.539, -4.522], [-1.286, 2.563, -4.524], [-1.28, 5.117, -4.509], [-3.829, 5.104, -4.504], [1.294, 5.117, -4.492], [0.004, 5.114, -3.6], [-2.56, 2.552, -3.615], [-2.553, 5.11, -3.597], [0.008, -0.0, -3.596], [-0.003, 2.555, -3.607], [0.0, 6.387, -2.71], [-2.555, 3.832, -2.71], [-2.555, 6.387, -2.71], [0.0, 1.278, -2.71], [0.0, 3.832, -2.71], [1.278, 3.832, -1.807], [-1.278, 1.278, -1.807], [-1.278, 3.832, -1.807], [-1.278, 6.387, -1.807], [-3.832, 3.832, -1.807], [1.278, 5.11, -0.903], [-1.278, 2.555, -0.903], [-1.278, 5.11, -0.903], [-3.832, 2.555, -0.903], [-3.832, 5.11, -0.903], [-2.555, 5.11, 0.0], [0.0, 0.0, 0.0], [0.0, 2.555, 0.0], [0.0, 5.11, 0.0], [-2.555, 2.555, 0.0], [-2.555, 6.387, 0.903], [0.0, 1.278, 0.903], [0.0, 3.832, 0.903], [0.0, 6.387, 0.903], [-2.555, 3.832, 0.903], [-1.278, 3.832, 1.807], [-1.278, 6.387, 1.807], [-3.832, 3.832, 1.807], [1.278, 3.832, 1.807], [-1.278, 1.278, 1.807], [-1.278, 5.11, 2.71], [-3.832, 2.555, 2.71], [-3.832, 5.11, 2.71], [1.278, 5.11, 2.71], [-1.278, 2.555, 2.71], [-0.001, 2.552, 3.598], [0.001, 5.111, 3.598], [-2.556, 2.554, 3.601], [-2.554, 5.113, 3.604], [0.002, 0.001, 3.608], [0.003, 3.825, 4.507], [-2.563, 3.837, 4.516], [-2.557, 1.276, 4.518], [-2.55, 6.388, 4.525], [-0.006, 1.281, 4.526], [-1.276, 3.829, 5.368], [1.285, 3.8, 5.399], [-1.268, 6.397, 5.408], [-3.847, 3.854, 5.407], [-1.287, 1.275, 5.409], [-1.252, 5.118, 6.313], [-1.297, 2.552, 6.324], [-3.833, 2.555, 6.332], [1.28, 5.102, 6.324], [1.272, 2.556, 6.337], [0.027, 4.825, 7.045], [-2.568, 2.856, 7.066], [-2.546, 5.125, 7.274], [-0.032, 2.522, 7.314], [2.542, 5.111, 7.327], [-2.589, 3.821, 8.109], [0.008, 3.866, 8.113], [-0.133, 1.275, 8.164], [-2.365, 6.37, 8.206], [-1.3, 4.804, 9.48], [1.32, 3.679, 9.57], [-3.909, 2.992, 9.617], [-1.497, 1.499, 9.666], [0.25, 2.452, 11.618], [1.563, 5.056, 11.756], [-2.27, 3.7, 11.835], [-1.042, 6.295, 11.874], [-4.223, 3.143, 13.842], [-0.34, 4.354, 13.815], [-2.906, 5.653, 13.764], [-1.683, 1.846, 13.84], [0.34, 2.491, 15.869], [-1.017, 6.291, 15.876], [-2.276, 3.763, 15.885], [1.573, 4.984, 15.874], [-4.184, 3.104, 17.928], [-0.39, 4.403, 17.922], [-2.931, 5.679, 18.117], [-1.619, 1.838, 17.778]]}, "structure_relaxed_in_r2scan": {"lattice_angstrom": [[2.555, 5.11, 0.0], [-5.11, 2.555, 0.0], [-1.111, -2.087, 31.416]], "species": ["Ga", "Ga", "Ga", "Ga", "Ga", "Sc", "Sc", "Ga", "N", "N", "N", "B", "B", "B", "B", "B", "N", "N", "N", "N", "N", "B", "B", "B", "B", "B", "N", "N", "N", "N", "N", "B", "B", "B", "B", "B", "N", "N", "N", "N", "N", "B", "B", "B", "B", "B", "N", "N", "N", "N", "N", "B", "B", "B", "B", "B", "N", "N", "N", "N", "N", "B", "B", "B", "B", "B", "N", "N", "N", "N", "N", "B", "B", "B", "B", "B", "N", "N", "N", "N", "N", "B", "B", "B", "B", "B", "N", "N", "N", "N", "N", "B", "B", "B", "B", "B", "N", "N", "N", "N", "Sc", "Ga", "Sc", "Ga", "Ga", "Ga", "Ga", "Ga", "Sc", "Sc", "Ga", "Ga", "Ga", "Ga", "Ga", "Ga", "Sc", "Sc", "Ga", "Ga"], "cartesian_positions_angstrom": [[1.184, 4.599, -11.685], [-0.052, 2.148, -11.708], [-1.363, 5.858, -11.557], [-2.426, 3.492, -11.552], [-4.331, 2.848, -9.985], [-1.992, 1.331, -9.526], [0.773, 3.247, -9.196], [-1.638, 4.698, -8.972], [-3.773, 2.499, -8.177], [-1.112, 2.696, -8.147], [1.32, 5.023, -8.099], [-2.493, 7.616, -7.306], [-2.515, 2.607, -7.309], [-2.927, 5.112, -7.201], [0.073, 2.56, -7.111], [0.249, 5.096, -7.124], [0.021, 6.388, -6.365], [-2.556, 6.363, -6.333], [-2.583, 3.848, -6.346], [0.011, 1.257, -6.305], [-0.007, 3.862, -6.272], [-1.272, 6.366, -5.449], [-3.84, 3.81, -5.418], [-1.297, 3.858, -5.424], [-1.258, 1.275, -5.42], [1.294, 3.848, -5.389], [-3.832, 2.544, -4.524], [-1.283, 2.558, -4.524], [-1.282, 5.112, -4.516], [-3.828, 5.11, -4.51], [1.286, 5.114, -4.499], [-0.002, 5.112, -3.613], [-2.558, 2.55, -3.621], [-2.555, 5.112, -3.611], [0.007, -0.001, -3.61], [0.002, 2.557, -3.617], [0.0, 6.387, -2.71], [-2.555, 3.832, -2.71], [-2.555, 6.387, -2.71], [0.0, 1.278, -2.71], [0.0, 3.832, -2.71], [1.278, 3.832, -1.807], [-1.278, 1.278, -1.807], [-1.278, 3.832, -1.807], [-1.278, 6.387, -1.807], [-3.832, 3.832, -1.807], [1.278, 5.11, -0.903], [-1.278, 2.555, -0.903], [-1.278, 5.11, -0.903], [-3.832, 2.555, -0.903], [-3.832, 5.11, -0.903], [-2.555, 5.11, 0.0], [0.0, 0.0, 0.0], [0.0, 2.555, 0.0], [0.0, 5.11, 0.0], [-2.555, 2.555, 0.0], [-2.555, 6.387, 0.903], [0.0, 1.278, 0.903], [0.0, 3.832, 0.903], [0.0, 6.387, 0.903], [-2.555, 3.832, 0.903], [-1.278, 3.832, 1.807], [-1.278, 6.387, 1.807], [-3.832, 3.832, 1.807], [1.278, 3.832, 1.807], [-1.278, 1.278, 1.807], [-1.278, 5.11, 2.71], [-3.832, 2.555, 2.71], [-3.832, 5.11, 2.71], [1.278, 5.11, 2.71], [-1.278, 2.555, 2.71], [-0.001, 2.551, 3.608], [0.001, 5.107, 3.607], [-2.555, 2.556, 3.608], [-2.554, 5.114, 3.608], [0.001, -0.001, 3.615], [0.002, 3.825, 4.51], [-2.556, 3.838, 4.512], [-2.553, 1.277, 4.51], [-2.548, 6.387, 4.523], [-0.005, 1.277, 4.523], [-1.277, 3.83, 5.393], [1.284, 3.808, 5.413], [-1.261, 6.392, 5.424], [-3.838, 3.849, 5.42], [-1.288, 1.277, 5.421], [-1.257, 5.116, 6.316], [-1.296, 2.552, 6.32], [-3.831, 2.551, 6.338], [1.278, 5.103, 6.322], [1.274, 2.556, 6.325], [0.027, 4.889, 7.093], [-2.555, 2.78, 7.124], [-2.56, 5.127, 7.265], [-0.019, 2.532, 7.284], [2.543, 5.107, 7.297], [-2.59, 3.84, 8.097], [0.004, 3.843, 8.091], [-0.104, 1.279, 8.117], [-2.404, 6.376, 8.189], [-1.274, 4.833, 9.406], [1.303, 3.648, 9.56], [-3.925, 3.004, 9.536], [-1.573, 1.456, 9.399], [0.094, 2.501, 11.491], [1.421, 5.164, 11.604], [-2.348, 3.761, 11.707], [-1.111, 6.372, 11.739], [-4.327, 3.212, 13.682], [-0.405, 4.432, 13.689], [-3.009, 5.729, 13.471], [-1.774, 1.934, 13.694], [0.241, 2.564, 15.658], [-1.142, 6.368, 15.714], [-2.382, 3.88, 15.704], [1.486, 5.038, 15.685], [-4.262, 3.195, 17.673], [-0.473, 4.472, 17.69], [-2.996, 5.75, 18.051], [-1.724, 1.906, 17.61]]}}], "notes_on_the_results": {"notes": ["the search could add or remove atoms at the chemical potentials given, as if from a reservoir, and the interface energy includes what that gained; had the two crystals been their only source, with pure elements left over, the same cells would give 4.02 J/m², or less if those elements reacted in turn"]}, "run_times": ["structure search with the learned potential PET-MAD (120 atoms): 720 s on 16 vCPUs (AMD EPYC).", "r²SCAN relaxation in our DFT code (120 atoms): 138 s on 16 vCPUs (Intel Xeon).", "r²SCAN single point in our DFT code (120 atoms): 557 s on 16 vCPUs (Intel Xeon)."]}